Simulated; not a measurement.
{"formula": "Ti3VMo", "space_group": "C2/m", "property": "orbital make-up of the electronic states", "method": {"name": "r²SCAN, with Löwdin's projections of the states", "program": "our DFT code", "known_error": "In our tests on 61 crystals, our DFT code and VASP agreed within 0.05 eV on a centre and 1 point on a share nine times in ten, but another choice of orbitals often changes a share by 10 to 60% of itself, and typically moves a centre by 0.1 eV, or by 0.3 for an early metal's d and 0.7 for a metal's p."}, "notes": ["Our DFT code projects the states on free atoms' orbitals, made orthogonal by Löwdin's method, and our own script averages over energy, so counts and shares are approximate.", "A shell's centre is the mean energy of the middle 80% of its filled states, over all its element's atoms, and its marks are the means around their 10% and 90% points. Its count includes its share of the bonds, so a formally empty shell has one too.", "Energies are from the Fermi level, and states are counted down to −17 eV. A shell may have gaps between its marks, so its centre is a mean and needn't be a level. Weight in a distant band can pull a mark far out, and the centre too.", "Densities of states are of both spins, and are converged to about 5%, except beside narrow peaks and in dips. Those at the Fermi level are averaged over about 0.1 eV, so beside a steep edge they take in its tail.", "The rest of the states lies in shells that aren't named, such as most elements' outer s, or in no orbital, as between the atoms. Most metals' empty p shells aren't projected on, so their neighbours' counts and shares take in part of that weight.", "The remaining notes are on the crystal's structure and ground state.", "r²SCAN can give a metal moments that are too large, or that the real one lacks, and can choose the wrong order."], "values": {"filled_shells": {"Ti 3d": {"electrons_per_atom": 2.9, "centre_eV": -1.36, "lower_mark_eV": -2.9, "upper_mark_eV": -0.3}, "V 3d": {"electrons_per_atom": 3.9, "centre_eV": -1.41, "lower_mark_eV": -2.7, "upper_mark_eV": -0.4}, "Mo 4d": {"electrons_per_atom": 5.6, "centre_eV": -1.84, "lower_mark_eV": -3.1, "upper_mark_eV": -0.6}}, "states_at_the_fermi_level_per_eV_per_atom": 1.11, "mean_states_per_eV_per_atom_in_ranges_from_the_fermi_level": {"−1.5 to 0 eV": 1.45, "−0.3 to 0 eV": 1.1, "0 to 0.3 eV": 1.07, "0 to 1.5 eV": 0.92}, "shares_at_the_fermi_level_percent": {"Ti 3d": 58, "V 3d": 15, "Mo 4d": 12, "the rest": 16}, "states_at_the_fermi_level_per_eV_per_atom_of_its_element": {"Ti 3d": 1.07, "V 3d": 0.82, "Mo 4d": 0.64}}, "structure": {"cell": {"a": 9.488, "b": 4.436, "c": 8.024, "beta": 107.42}, "sites": [["Ti", "4i", 0.154, 0, 0.0492], ["Ti", "4i", 0.2412, 0, 0.7532], ["Ti", "4i", 0.3443, 0, 0.4559], ["V", "4i", 0.4552, 0, 0.16], ["Mo", "4i", 0.0495, 0, 0.3459]], "relaxed_in": "r²SCAN", "starting_structure": "a calculated one from the Alexandria database"}, "ground_state": {"method": "r²SCAN", "program": "our DFT code", "energy_above_hull_meV_per_atom": 56, "magnetic_order": "antiferromagnetic"}, "notes_on_the_results": {"notes": ["Within 1.5 eV of the Fermi level the density of states, per eV and atom and averaged over about 0.1 eV, is highest (1.67) at −1.05 eV. Within 1.5 eV of the Fermi level it is lowest (0.53) at +1.35 eV.", "The remaining notes are on the crystal's structure and ground state.", "Another structure of this formula, one from Alexandria in space group P2_1/m, lies 48 meV per atom below the crystal."]}, "run_times": {"this_property": ["Our DFT code, r²SCAN single point with density of states (20 atoms, 256 k-points, 2,048-point k-mesh for the density of states, spin-polarised): 2.4 min on 16 vCPUs (AMD EPYC)."]}}